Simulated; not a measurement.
{"material": "amorphous Hf₈₅Sc₈Si₇ oxynitride with 12% N", "family": "amorphous high-κ oxides", "design": {"base": "Hf", "second": "Si", "second_percent": 7, "third": "Sc", "third_percent": 8, "fourth": null, "fourth_percent": 0, "nitrogen": 12}, "nominal_atomic_percent": {"Hf": 29.83, "N": 7.79, "O": 57.11, "Sc": 2.81, "Si": 2.46}, "method": "One cell of this glass, which learned potentials quenched from the melt and DFT then relaxed. One cell's values scatter about the glass's. Springs kept the hot anions from pairing. So fast a quench leaves more disorder than a real glass has, and the composition may really crystallise or unmix. VASP then calculated the cells in r²SCAN+rVV10 at one k-point, without spin. A cell counts as relaxed if no force is over 0.15 eV/Å. A learned potential proposes how the ions follow a strain or a field, and directions in which it slides are pinned. That can leave one cell's modulus a fifth too high. The moduli are Voigt's averages, an upper bound. Neighbours are counted within 1.32 times the cation's usual distance to its three nearest anions, and their means are over the cations. The mean bond length averages each kind of bond's median. The formation energy is from the elements' crystals and molecules, whose runs had their own cutoff and k-meshes, with no correction. The electrons' responses are plain r²SCAN's. The spectrum is of independent electrons on a finer mesh, with the empty bands raised by HSE06's shift. Tauc's line is fitted where α is 30,000 to 200,000 per cm, and no gap is given where it ends well below the cells' lowest transitions. The index is at 633 nm, from ε∞ in a finite field, with that spectrum's dispersion.", "check_against_measurements": {"summary": "Against measurements on dense films and bulk glasses of oxides and oxynitrides, this method's mean error, and its root-mean-square error in a change, were: density 1% low and 5% (45 cases); Young's modulus 18% low and 21% (29 cases); index 1% high and 3% (34 cases); dielectric constant κ 3% low and 37% (76 cases); Tauc gap 13% low and 23% (31 cases, and 1 with no value). Over amorphous materials of all sorts, they were 1% high and 2% for 50 bond lengths, and 1% high and 13% for 53 coordination numbers. No formation energy or thermal conductivity was compared.", "properties": {"density": {"bar": "met", "least_change_taken_as_resolved": "12%"}, "Young's modulus": {"bar": "missed, with an error in a change of 21% (23% among films), against a bar of 11% and 64% for predicting no change", "least_change_taken_as_resolved": "26%"}, "refractive index": {"bar": "missed, with an error in a change of 4.1% among films, against a bar of 3.5% and 19% for predicting no change", "least_change_taken_as_resolved": "7%"}, "dielectric constant κ": {"bar": "missed, with an error in a change of 37% (45% among films), against a bar of 15% and 90% for predicting no change", "least_change_taken_as_resolved": "57%"}, "Tauc gap": {"bar": "missed, with an error in a change of 23%, against a bar of 9% and 39% for predicting no change", "least_change_taken_as_resolved": "26%"}, "mean bond length": {"bar": "missed, with an error in a change of 2.7% among films, against a bar of 2% and 22% for predicting no change", "least_change_taken_as_resolved": "4%"}, "mean coordination number": {"bar": "missed, with an error in a change of 13% (15% among films), against a bar of 10% and 69% for predicting no change", "least_change_taken_as_resolved": "17%"}}}, "atoms_in_the_cell": {"Hf": 29, "N": 7, "O": 56, "Sc": 3, "Si": 2}, "density_g_per_cm3": 8.534, "youngs_modulus_gpa": 147.739, "mean_coordination": 6.235, "mean_bond_length_angstrom": 2.108, "formation_energy_ev_per_atom": -3.431, "bulk_modulus_gpa": 119.25, "shear_modulus_gpa": 57.108, "failures": [], "structure_from_the_learned_potential": {"cubic_cell_side_angstrom": 10.757, "positions_angstrom": {"Hf": [[10.338, 6.381, 0.484], [2.735, 5.234, 10.306], [10.676, 0.729, 8.568], [2.915, 2.569, 1.903], [4.925, 3.91, 7.318], [8.182, 0.242, 5.011], [5.287, 0.898, 3.317], [7.379, 3.201, 2.522], [6.439, 1.03, 8.183], [8.619, 3.663, 10.431], [2.323, 6.608, 2.839], [3.665, 0.443, 9.489], [10.593, 2.268, 5.349], [2.174, 10.405, 3.663], [2.614, 0.694, 6.515], [2.92, 3.666, 4.915], [4.271, 8.73, 1.252], [7.295, 8.766, 2.316], [8.608, 8.097, 6.737], [0.249, 4.095, 2.634], [8.811, 9.316, 9.731], [10.198, 0.79, 1.817], [1.07, 9.249, 0.551], [0.358, 3.799, 8.216], [8.568, 6.028, 3.378], [7.034, 0.656, 0.479], [5.602, 6.472, 5.112], [0.045, 5.735, 5.627], [5.226, 3.164, 10.542]], "N": [[8.41, 10.073, 1.164], [5.894, 2.053, 1.569], [1.983, 9.685, 5.593], [0.783, 1.998, 7.132], [0.712, 10.091, 2.317], [1.378, 5.257, 7.191], [0.863, 2.298, 1.948]], "O": [[1.127, 5.124, 1.016], [4.723, 2.189, 8.758], [7.007, 7.321, 3.721], [3.58, 2.598, 6.479], [5.603, 10.731, 9.913], [4.118, 2.747, 3.626], [4.502, 4.762, 9.186], [4.06, 5.045, 5.786], [9.697, 1.032, 3.822], [8.596, 2.154, 1.142], [1.932, 0.182, 8.486], [9.794, 9.823, 7.995], [10.531, 7.213, 7.222], [4.355, 6.302, 3.392], [9.289, 4.695, 1.491], [1.814, 3.715, 9.562], [6.635, 10.087, 4.006], [9.845, 2.492, 9.307], [8.024, 0.401, 9.376], [10.747, 0.101, 10.534], [10.324, 8.205, 10.366], [8.842, 1.732, 6.218], [3.025, 9.577, 10.679], [10.703, 6.017, 3.479], [8.794, 7.256, 1.78], [3.562, 6.792, 0.936], [9.77, 5.132, 9.644], [2.337, 4.523, 3.028], [6.727, 4.924, 3.321], [6.013, 7.659, 1.18], [8.891, 6.448, 5.369], [6.458, 2.631, 6.952], [3.15, 8.667, 2.867], [7.899, 8.042, 8.656], [9.726, 4.113, 6.538], [4.422, 10.71, 7.535], [6.61, 7.899, 6.204], [9.071, 3.801, 3.884], [9.108, 9.325, 5.275], [7.021, 10.569, 6.702], [5.715, 10.127, 1.748], [1.425, 6.656, 9.56], [6.935, 2.028, 4.137], [7.026, 2.617, 9.658], [4.216, 0.197, 4.904], [1.031, 7.516, 1.533], [2.365, 7.791, 7.444], [0.833, 3.935, 4.764], [1.816, 7.002, 4.877], [3.424, 0.632, 2.381], [6.472, 5.036, 6.328], [1.761, 1.486, 4.688], [3.474, 1.893, 0.092], [6.762, 4.442, 0.672], [4.174, 7.965, 5.6], [3.969, 4.26, 1.008]], "Sc": [[5.377, 5.771, 1.771], [5.399, 9.602, 5.974], [7.833, 3.578, 5.806]], "Si": [[1.217, 6.759, 7.936], [2.553, 8.14, 5.856]]}}, "structure_relaxed_by_dft": {"cubic_cell_side_angstrom": 10.737, "positions_angstrom": {"Hf": [[10.32, 6.389, 0.515], [2.741, 5.257, 10.295], [10.561, 0.728, 8.511], [2.921, 2.573, 1.899], [4.913, 3.892, 7.313], [8.163, 0.237, 5.005], [5.275, 0.903, 3.322], [7.381, 3.196, 2.529], [6.43, 1.016, 8.16], [8.591, 3.676, 10.424], [2.3, 6.588, 2.811], [3.649, 0.452, 9.455], [10.573, 2.273, 5.323], [2.165, 10.4, 3.635], [2.596, 0.697, 6.509], [2.916, 3.666, 4.908], [4.264, 8.734, 1.264], [7.278, 8.759, 2.335], [8.592, 8.089, 6.73], [0.259, 4.086, 2.637], [8.771, 9.273, 9.704], [10.18, 0.768, 1.797], [1.078, 9.229, 0.467], [0.364, 3.794, 8.233], [8.552, 6.026, 3.379], [7.03, 0.674, 0.466], [5.591, 6.446, 5.105], [0.048, 5.732, 5.619], [5.21, 3.165, 10.523]], "N": [[8.398, 10.061, 1.155], [5.894, 2.062, 1.583], [1.967, 9.672, 5.573], [0.779, 1.99, 7.117], [0.739, 10.064, 2.242], [1.388, 5.248, 7.193], [0.868, 2.299, 1.938]], "O": [[1.155, 5.156, 1.048], [4.716, 2.198, 8.73], [6.986, 7.303, 3.72], [3.574, 2.587, 6.467], [5.602, 10.731, 9.894], [4.116, 2.732, 3.626], [4.482, 4.758, 9.174], [4.062, 5.033, 5.787], [9.682, 1.007, 3.803], [8.588, 2.155, 1.136], [1.897, 0.212, 8.484], [9.728, 9.746, 7.934], [10.511, 7.195, 7.216], [4.345, 6.279, 3.384], [9.267, 4.693, 1.505], [1.803, 3.716, 9.593], [6.6, 10.058, 4.024], [9.803, 2.493, 9.287], [8.041, 0.404, 9.323], [10.687, 0.082, 10.472], [10.288, 8.172, 10.322], [8.854, 1.69, 6.25], [3.043, 9.565, 10.643], [10.681, 6.016, 3.469], [8.786, 7.264, 1.791], [3.557, 6.792, 0.939], [9.78, 5.119, 9.642], [2.335, 4.494, 3.026], [6.716, 4.909, 3.343], [6.002, 7.656, 1.19], [8.867, 6.429, 5.371], [6.447, 2.61, 6.93], [3.132, 8.648, 2.87], [7.857, 7.979, 8.65], [9.72, 4.094, 6.533], [4.414, 10.704, 7.524], [6.593, 7.876, 6.191], [9.075, 3.774, 3.898], [9.069, 9.276, 5.208], [7.018, 10.519, 6.692], [5.713, 10.117, 1.758], [1.445, 6.684, 9.556], [6.948, 2.007, 4.14], [7.01, 2.596, 9.654], [4.186, 0.19, 4.893], [1.024, 7.533, 1.513], [2.369, 7.783, 7.422], [0.837, 3.949, 4.769], [1.811, 6.974, 4.862], [3.429, 0.626, 2.363], [6.468, 5.019, 6.338], [1.758, 1.5, 4.685], [3.501, 1.892, 0.095], [6.757, 4.436, 0.678], [4.166, 7.942, 5.564], [3.967, 4.268, 1.017]], "Sc": [[5.371, 5.766, 1.765], [5.382, 9.574, 5.953], [7.827, 3.575, 5.821]], "Si": [[1.224, 6.756, 7.929], [2.546, 8.125, 5.829]]}}, "run_times": ["melt and quench on the learned potential PET-MAD-S 1.6 (with VASP's single points, to correct its pressure), 6 runs (97 to 102 atoms): 6,273 to 10,234 s each on 4 vCPUs (AMD EPYC).", "r²SCAN+rVV10 relaxation in VASP, 6 runs (97 to 102 atoms): 388 to 1,663 s each on 16 vCPUs (AMD EPYC, Intel Xeon).", "r²SCAN response to a field in VASP, 4 runs (97 to 102 atoms): 2,013 to 4,810 s each on 16 vCPUs (AMD EPYC).", "r²SCAN+rVV10 force constants in VASP, 4 runs (97 to 102 atoms): 610 to 2,033 s each on 16 vCPUs (AMD EPYC, Intel Xeon).", "r²SCAN+rVV10 elastic constants in VASP, 6 runs (97 to 102 atoms): 929 to 1,859 s each on 16 vCPUs (AMD EPYC, Intel Xeon).", "HSE06 levels in VASP, 4 runs (97 to 102 atoms): 282 to 388 s each on 16 vCPUs (AMD EPYC).", "r²SCAN optical spectrum in VASP, 4 runs (97 to 102 atoms): 679 to 1,154 s each on 16 vCPUs (AMD EPYC, Intel Xeon)."]}